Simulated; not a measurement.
{"formula": "Ca5Ge2N6", "space_group": "C2/c", "property": "band gap", "method": {"name": "HSE06, without phonons or spin–orbit coupling, but for the values that name the coupling", "program": "dft", "known_error": "In our tests on 150 semiconductors to which it gave 1 to 4 eV, HSE06 missed the measured gap by 0.3 eV on average, and was up to about 1 eV too narrow in ionic ones."}, "notes": ["Coordinates of k are in the reciprocal axes of the conventional cell."], "structure": {"cell": {"a": 10.171, "b": 6.001, "c": 12.987, "beta": 99.45}, "sites": [["Ca", "4e", 0, 0.1219, 0.25], ["Ca", "8f", 0.0753, 0.2466, 0.0055], ["Ca", "8f", 0.1513, 0.4084, 0.7157], ["Ge", "8f", 0.2199, 0.3731, 0.4201], ["N", "8f", 0.0495, 0.4587, 0.3707], ["N", "8f", 0.1522, 0.0286, 0.6553], ["N", "8f", 0.2284, 0.0482, 0.4363]], "relaxed_in": "r²SCAN", "starting_structure": "a calculated one from the Materials Project"}, "values": {"band_gap_eV": 3.19, "gap_type": "indirect", "valence_top_at": "zone-boundary point k = (1, 0, 0)", "conduction_bottom_at": "Γ", "least_direct_gap_eV": 3.36, "least_direct_gap_at": "Γ", "band_gap_with_spin_orbit_eV": 3.19}, "ground_state": {"method": "r²SCAN", "program": "dft", "energy_above_hull_meV_per_atom": 14, "band_gap_eV": 2.53, "magnetic_order": "none"}, "notes_on_the_results": {"notes": ["Spin–orbit coupling doesn't change the gap in r²SCAN on this structure, and so is taken not to change HSE06's.", "The remaining notes are on the crystal's structure and ground state.", "The crystal lies 14 meV per atom above another structure of this formula, one built by analogy with a form of Ca₅Si₂N₆, in space group C2/m."]}, "run_times": {"this_property": ["HSE06 single point with band energies (26 atoms, 30 k-points, bands at 5 k-points): 44 s on 16 vCPUs (AMD EPYC).", "r²SCAN+SOC single point with band energies (26 atoms, 24 k-points, with a search for the band edges over many further k-points): 27 s on 16 vCPUs (AMD EPYC).", "Together these used 19 vCPU-minutes.", "Of these, the runs added for a study of the band edges with spin–orbit coupling (methods run: r²SCAN+SOC) used 7.2 vCPU-minutes.", "A calculation may also rest on runs that weren't added for it."]}}